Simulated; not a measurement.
{"material": "amorphous SiO₂/largely crystalline HfO₂ with an oxide layer of 75% Sn and 25% Tc", "family": "dipole layers between amorphous silica and largely crystalline hafnia", "design": {"dopant": "Tc", "codopant": "Sn", "share": 75}, "added_cations_1e14_per_cm2": {"Sn": 5.44, "Tc": 1.81}, "method": "Learned potentials made this structure. NEP89 quenched the two films, and PET-MAD relaxed them, and then, with every mass set to 25 u, melted the middle of the stack at 5000 K, held it at 3200 K for 4.5 ps, cooled it to 1400 K in 9 ps and then to 100 K, and relaxed it. r²SCAN at 500 eV (PAW, Γ point, dipole correction) then relaxed it for up to 12 steps, towards 0.12 eV/Å. Atoms tagged 0 stayed where the potentials put them, and those tagged 2 moved as one body. The undoped stacks' and crystalline oxides' values were calculated beforehand in the DFT code, with the same PAW files. A threshold shift is the vacuum step of a blank, which is the same stack with a layer of HfO₂, less this stack's. In trials with Tc alone, no chain of bonds joined the silica to the hafnia in 8 of 11 cells. The shift of such a cell is that of two separate faces with the oxide between them, and not of a bonded gate stack.", "check_against_measurements": "This method missed its check: for six elements, differences between mean shifts were 0.32 V off, where 0.25 was allowed and predicting no change gives 0.44. That supports a large change's direction, and not its size. The other quantities are unchecked. No measured shift was compared for Sn. No measured shift was compared for Tc.", "limits": "There is no silicon channel, gate metal or fixed charge, and the layer was put at the interface by hand. The potentials have no explicit long-range electrostatics. PET-MAD's energies favour large dipoles more than r²SCAN's do, so it probably exaggerates differences between layers. The slab's free faces can set its gap. The melt's height is fixed by an assumed volume for each oxide, which the added thickness mostly repeats.", "note": "This is one small glass. Its step scatters from glass to glass by 0.6 to 1.2 V, depending on the layer, so only the mean of many is a prediction. A state's shares are as the DFT code divides it among the atoms, and another division would give other shares.", "zero_of_the_shifts": "The blank only adds HfO₂ to HfO₂, which should shift nothing, yet its vacuum step lies 0.26 ± 0.05 V from that of the stack with no layer, for an unknown cause. So the zero of these shifts is unsure by about that much, and those from the blank were mostly more negative than the measured ones.", "threshold_shift_of_all_cells_V": {"mean": 0.016, "standard_error": 0.079, "cells": 110, "mean_from_the_stack_with_no_layer": 0.303}, "r2SCAN": {"vacuum_step_hafnia_less_silica_eV": -0.477, "slab_gap_eV": 1.319, "highest_filled_state_shares": {"Si": 0.0, "O": 0.96, "Hf": 0.04, "Sn": 0.0, "Tc": 0.0}, "lowest_empty_state_shares": {"Si": 0.0, "O": 0.5, "Hf": 0.01, "Sn": 0.06, "Tc": 0.44}, "threshold_shift_V": -0.927, "largest_force_left_eV_per_angstrom": 0.299, "dopants": {"Sn": {"effective_coordination_number": 4.89, "oxygen_bond_angstrom": 2.018, "share_of_its_oxygens_on_Si": 0.26, "share_of_its_oxygens_on_Hf": 0.67}, "Tc": {"effective_coordination_number": 3.82, "oxygen_bond_angstrom": 1.708, "share_of_its_oxygens_on_Si": 0.12, "share_of_its_oxygens_on_Hf": 0.0}}, "Si_O_Si_bridges": 44, "oxygens_on_one_Si": 8, "O_O_bonds": 0}, "structure_from_the_learned_potentials": {"cell_angstrom": [10.5, 10.5, 30.0], "elements": "Si O Si O O Si Si O Si O O O O Si O Si O O O O Si O Si O O Si Si Si O O O O Si O O Si O O O Si O O O Si O Si O O O O O O O Si Si O O O O O O O Si Si Si O Si O O Si O O O Hf O O O Hf Hf O Hf O O O O O O O O O O Hf O O O Hf O O O Hf O O O O O Hf O O O Hf O Hf O Hf Hf O Hf O O O O O Hf Hf O Hf Hf O O O Hf O Hf Hf O O Hf O O O Hf O Hf Hf Sn O O O O O O O O Sn O Sn O Sn Tc O O Sn O O O O Tc O O Sn O", "tags": "000011000110111111111010000111101010110101001101010011001110000000001100122111212212122122211111112122112221221221221211122211112212211221222111111111111111111111111111111", "positions_angstrom": [[4.75, 7.036, 8.55], [2.42, 5.132, 5.804], [0.911, 1.338, 6.069], [9.968, 1.146, 5.3], [8.454, 0.904, 11.941], [7.286, 5.617, 9.146], [4.015, 5.354, 6.181], [6.361, 6.863, 8.76], [9.177, 10.267, 5.733], [10.205, 7.691, 9.728], [6.09, 8.684, 15.671], [8.077, 5.046, 7.902], [6.857, 6.256, 16.846], [4.318, 0.735, 10.989], [6.53, 4.389, 9.908], [10.319, 7.803, 11.36], [9.032, 5.959, 19.028], [1.525, 3.125, 12.471], [4.53, 0.828, 9.37], [1.816, 9.07, 9.397], [1.552, 4.78, 9.238], [4.184, 5.686, 7.79], [1.846, 9.549, 10.967], [8.884, 2.545, 8.014], [4.571, 6.675, 5.393], [6.017, 2.934, 6.156], [1.333, 4.062, 6.397], [6.998, 1.287, 11.323], [2.634, 4.216, 10.275], [6.326, 5.439, 12.205], [1.344, 8.223, 11.786], [9.097, 10.41, 7.373], [9.492, 5.252, 10.954], [2.568, 8.235, 5.412], [3.304, 10.046, 11.365], [8.727, 3.839, 7.041], [9.306, 9.035, 11.638], [7.033, 1.275, 9.683], [7.56, 3.459, 5.952], [7.482, 4.976, 16.002], [10.188, 4.301, 6.404], [6.535, 2.716, 11.927], [1.618, 2.688, 5.563], [0.97, 7.788, 8.765], [1.723, 6.351, 8.868], [9.663, 0.077, 11.236], [4.386, 8.223, 7.489], [10.117, 6.333, 12.002], [6.209, 0.022, 7.408], [9.609, 0.582, 9.718], [0.701, 8.116, 7.231], [10.209, 9.089, 5.212], [0.084, 4.612, 9.938], [2.918, 3.529, 11.704], [6.171, 10.5, 5.778], [0.667, 1.459, 7.668], [8.366, 6.145, 10.205], [5.731, 0.34, 11.695], [4.177, 7.127, 10.085], [5.818, 1.536, 5.317], [7.659, 10.104, 5.203], [1.819, 3.884, 7.919], [4.148, 8.184, 5.867], [5.887, 1.155, 8.518], [1.2, 8.951, 5.926], [4.926, 4.071, 5.764], [9.696, 1.158, 8.259], [5.078, 9.391, 5.277], [8.631, 4.101, 11.676], [7.0, 4.179, 11.479], [1.77, 10.483, 5.938], [5.759, 2.565, 7.727], [6.779, 3.945, 21.21], [4.302, 2.513, 24.373], [0.302, 9.517, 22.785], [4.316, 0.749, 18.4], [6.142, 3.23, 18.84], [2.513, 7.803, 19.302], [6.968, 7.763, 23.27], [9.889, 7.346, 16.691], [4.305, 6.012, 24.372], [3.159, 0.764, 24.795], [4.924, 0.827, 15.855], [5.601, 7.762, 24.743], [1.573, 5.418, 16.46], [0.304, 6.015, 22.784], [5.552, 9.516, 22.786], [0.427, 3.921, 18.646], [0.349, 4.263, 24.74], [8.078, 2.513, 22.981], [8.081, 6.014, 22.98], [2.466, 4.236, 19.02], [6.754, 8.058, 21.148], [9.394, 4.255, 20.974], [4.519, 6.035, 15.863], [7.73, 7.642, 19.483], [8.873, 9.374, 19.081], [1.343, 9.474, 19.117], [8.408, 4.264, 24.792], [0.021, 5.969, 20.72], [5.55, 2.515, 22.786], [3.16, 7.764, 24.794], [1.438, 4.352, 21.025], [1.479, 7.686, 21.103], [0.299, 2.512, 22.782], [9.554, 2.512, 24.369], [3.158, 4.264, 24.797], [8.871, 4.473, 16.591], [5.6, 4.262, 24.742], [9.557, 9.513, 24.373], [3.578, 6.139, 18.474], [9.553, 6.012, 24.37], [0.352, 0.765, 24.742], [5.308, 5.231, 17.843], [1.717, 4.264, 23.269], [2.83, 9.514, 22.982], [2.765, 0.481, 19.693], [5.553, 6.013, 22.785], [8.837, 2.564, 19.082], [1.12, 6.31, 18.978], [1.406, 0.631, 21.203], [8.411, 0.766, 24.797], [4.304, 9.514, 24.371], [6.967, 0.764, 23.271], [6.86, 0.765, 17.566], [10.459, 9.474, 20.663], [5.518, 9.642, 20.692], [6.288, 3.882, 16.319], [2.828, 2.514, 22.984], [2.831, 6.013, 22.983], [5.255, 2.654, 20.726], [5.6, 0.765, 24.744], [1.717, 0.763, 23.268], [0.126, 2.62, 20.451], [3.736, 9.006, 20.212], [8.079, 9.514, 22.989], [1.719, 7.764, 23.268], [4.217, 0.896, 21.036], [8.41, 7.761, 24.796], [0.351, 7.765, 24.741], [6.966, 4.264, 23.268], [9.378, 7.692, 20.849], [5.289, 9.783, 17.06], [7.861, 4.269, 19.621], [8.075, 0.723, 19.153], [3.901, 3.667, 17.589], [3.743, 2.156, 11.526], [2.662, 2.626, 15.091], [3.394, 8.517, 17.359], [1.933, 2.237, 19.309], [3.631, 4.718, 12.531], [1.61, 8.033, 15.097], [6.748, 0.811, 20.744], [5.312, 2.214, 17.178], [0.9, 0.77, 14.101], [2.84, 6.894, 16.312], [6.203, 8.957, 18.826], [5.988, 6.979, 14.791], [10.497, 8.61, 15.626], [9.551, 0.789, 20.62], [10.5, 3.231, 14.891], [4.6, 6.276, 11.814], [9.447, 8.789, 14.338], [0.084, 10.029, 16.504], [0.784, 0.212, 11.435], [6.514, 5.89, 19.315], [1.275, 2.416, 14.174], [4.787, 7.501, 13.303], [3.927, 3.967, 20.337], [10.354, 5.424, 17.478], [7.438, 5.63, 14.513]]}, "structure_after_r2SCAN": {"cell_angstrom": [10.5, 10.5, 30.0], "elements": "Si O Si O O Si Si O Si O O O O Si O Si O O O O Si O Si O O Si Si Si O O O O Si O O Si O O O Si O O O Si O Si O O O O O O O Si Si O O O O O O O Si Si Si O Si O O Si O O O Hf O O O Hf Hf O Hf O O O O O O O O O O Hf O O O Hf O O O Hf O O O O O Hf O O O Hf O Hf O Hf Hf O Hf O O O O O Hf Hf O Hf Hf O O O Hf O Hf Hf O O Hf O O O Hf O Hf Hf Sn O O O O O O O O Sn O Sn O Sn Tc O O Sn O O O O Tc O O Sn O", "tags": "000011000110111111111010000111101010110101001101010011001110000000001100122111212212122122211111112122112221221221221211122211112212211221222111111111111111111111111111111", "positions_angstrom": [[4.75, 7.036, 8.55], [2.42, 5.132, 5.804], [0.911, 1.338, 6.069], [9.968, 1.146, 5.3], [8.444, 0.91, 11.928], [7.284, 5.621, 9.142], [4.015, 5.354, 6.181], [6.361, 6.863, 8.76], [9.177, 10.267, 5.733], [10.207, 7.7, 9.736], [4.949, 9.284, 15.958], [8.077, 5.046, 7.902], [5.914, 6.868, 17.118], [4.3, 0.763, 10.992], [6.53, 4.395, 9.899], [10.33, 7.801, 11.368], [8.037, 6.623, 19.393], [1.508, 3.26, 12.474], [4.531, 0.841, 9.374], [1.801, 9.08, 9.402], [1.559, 4.79, 9.234], [4.184, 5.686, 7.79], [1.845, 9.555, 10.977], [8.884, 2.545, 8.014], [4.571, 6.675, 5.393], [6.017, 2.934, 6.156], [1.333, 4.062, 6.397], [6.988, 1.316, 11.324], [2.641, 4.249, 10.276], [6.385, 5.517, 12.182], [1.355, 8.215, 11.779], [9.097, 10.41, 7.373], [9.495, 5.26, 10.935], [2.568, 8.235, 5.412], [3.303, 10.058, 11.35], [8.727, 3.839, 7.041], [9.321, 9.031, 11.684], [7.033, 1.276, 9.684], [7.56, 3.459, 5.952], [6.545, 5.557, 16.303], [10.188, 4.301, 6.404], [6.532, 2.749, 11.925], [1.618, 2.688, 5.563], [0.97, 7.788, 8.765], [1.729, 6.359, 8.855], [9.661, 0.075, 11.247], [4.386, 8.223, 7.489], [10.117, 6.329, 11.994], [6.209, 0.022, 7.408], [9.637, 0.57, 9.721], [0.701, 8.116, 7.231], [10.209, 9.089, 5.212], [0.086, 4.62, 9.92], [2.931, 3.577, 11.71], [6.171, 10.5, 5.778], [0.667, 1.459, 7.668], [8.372, 6.155, 10.186], [5.713, 0.385, 11.711], [4.209, 7.105, 10.103], [5.818, 1.536, 5.317], [7.659, 10.104, 5.203], [1.819, 3.884, 7.919], [4.148, 8.184, 5.867], [5.887, 1.155, 8.518], [1.2, 8.951, 5.926], [4.926, 4.071, 5.764], [9.696, 1.158, 8.259], [5.078, 9.391, 5.277], [8.628, 4.108, 11.645], [6.994, 4.215, 11.471], [1.77, 10.483, 5.938], [5.759, 2.565, 7.727], [5.797, 4.639, 21.615], [3.322, 3.192, 24.783], [-0.678, 10.196, 23.194], [3.352, 1.359, 18.8], [5.174, 3.861, 19.264], [1.536, 8.477, 19.726], [5.988, 8.442, 23.68], [8.896, 8.089, 17.058], [3.324, 6.691, 24.782], [2.179, 1.443, 25.204], [3.958, 1.46, 16.268], [4.621, 8.441, 25.152], [0.551, 6.106, 16.797], [-0.676, 6.694, 23.194], [4.572, 10.195, 23.196], [-0.544, 4.63, 19.047], [-0.631, 4.942, 25.149], [7.098, 3.192, 23.391], [7.1, 6.692, 23.389], [1.508, 4.857, 19.418], [5.776, 8.727, 21.538], [8.42, 4.94, 21.366], [3.508, 6.692, 16.176], [6.755, 8.325, 19.888], [7.895, 10.056, 19.502], [0.376, 10.134, 19.52], [7.428, 4.942, 25.202], [-0.942, 6.646, 21.12], [4.569, 3.193, 23.196], [2.18, 8.443, 25.204], [0.47, 5.035, 21.409], [0.508, 8.352, 21.507], [-0.681, 3.191, 23.192], [8.574, 3.191, 24.779], [2.178, 4.943, 25.207], [8.011, 5.165, 16.797], [4.62, 4.941, 25.152], [8.576, 10.191, 24.782], [2.592, 6.78, 18.795], [8.573, 6.691, 24.779], [-0.628, 1.443, 25.151], [4.352, 5.876, 18.172], [0.737, 4.942, 23.678], [1.85, 10.193, 23.392], [1.788, 1.143, 20.101], [4.572, 6.692, 23.195], [7.869, 3.246, 19.471], [0.107, 7.055, 19.334], [0.438, 1.287, 21.605], [7.43, 1.444, 25.207], [3.324, 10.193, 24.781], [5.987, 1.442, 23.681], [5.911, 1.403, 17.96], [9.486, 10.15, 21.078], [4.542, 10.316, 21.098], [5.386, 4.472, 16.755], [1.847, 3.193, 23.394], [1.851, 6.691, 23.392], [4.293, 3.316, 21.149], [4.62, 1.444, 25.154], [0.736, 1.442, 23.677], [-0.858, 3.309, 20.858], [2.763, 9.671, 20.64], [7.099, 10.193, 23.398], [0.739, 8.442, 23.678], [3.242, 1.568, 21.43], [7.43, 8.44, 25.206], [-0.629, 8.444, 25.15], [5.986, 4.942, 23.678], [8.406, 8.357, 21.241], [4.288, 10.394, 17.438], [6.871, 4.936, 20.034], [7.102, 1.408, 19.553], [2.962, 4.292, 17.98], [3.693, 2.171, 11.522], [2.011, 3.416, 15.295], [2.438, 9.184, 17.782], [0.937, 2.893, 19.699], [3.699, 4.728, 12.526], [0.669, 8.731, 15.544], [5.779, 1.487, 21.138], [4.373, 2.827, 17.604], [0.589, 1.251, 14.351], [1.866, 7.538, 16.784], [5.225, 9.609, 19.206], [5.032, 7.557, 15.122], [9.52, 9.287, 15.936], [8.585, 1.472, 21.009], [9.938, 3.74, 14.456], [4.636, 6.347, 11.902], [8.559, 9.336, 14.568], [-1.005, 10.786, 16.675], [0.778, 0.206, 11.49], [5.525, 6.554, 19.633], [0.867, 2.909, 14.184], [4.366, 7.686, 13.278], [2.953, 4.608, 20.732], [9.368, 6.117, 17.866], [6.367, 6.112, 14.791]]}, "run_times": ["melt and quench of 2 cells with the learned potential PET-MAD, 64 runs (171 atoms): 4,347 to 7,940 s each on 4 vCPUs (AMD EPYC).", "r²SCAN relaxation, 126 runs (171 atoms): 133 to 1,594 s each on 16 vCPUs (AMD EPYC, Intel Xeon).", "HSE06 single point, 4 runs (171 atoms): 742 to 1,314 s each on 16 vCPUs (AMD EPYC)."]}